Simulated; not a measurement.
{"formula": "Na2Ti6O13", "space_group": "C2/m", "property": "phonon spectrum", "method": {"name": "harmonic phonons by finite displacements in r²SCAN", "program": "The DFT code for the forces and phonopy 4.13 for the dynamical matrices, with our own scripts for the force constants, their interpolation and the sums", "known_error": "In our tests of r²SCAN on insulators without moments, the highest optical frequency at Γ, without any longitudinal shift, was typically 1.3% from the measured one (91 crystals) and the entropy at 298 K 1.2% (62), with nine in ten within about 6 and 4%, but one soft polar mode was 30% too low. Those tests had phonopy's usual interpolation, and not this one, which hasn't been tested against measurement. It's least sure for the softest sound waves, which it can make too stiff or too soft, and so for the displacements, above all in layers, chains or molecules."}, "notes": ["The force constants are from frozen waves at 6 distinct wavevectors, on a superlattice that is at least 7 Å across. One further wave was calculated apart, and the interpolation doesn't use it.", "The LO–TO splitting is from Born charges and ε∞ found by perturbation theory with r²SCAN.", "The optical frequencies at Γ are without the shift of the longitudinal modes.", "On a superlattice under 10 Å across the displacements may be off by 5% or more, since it has few of the long waves on which they rest.", "The sums over the modes are given whether or not the crystal survives to each temperature, and leave out anharmonicity and thermal expansion.", "An instability between the calculated wavevectors could be missed, as could a weak one to a uniform strain.", "The Debye temperature is that of a Debye spectrum with the same mean frequency, and can lie far from the usual one, which rests on the sound waves.", "Wavevectors q are in the reciprocal axes of the conventional cell.", "The remaining notes are on the crystal's structure and ground state.", "In a wide-gap oxide of Ti, V, Nb, Ta, Mo or W, the gap in r²SCAN is typically 0 to 15% below the measured edge of absorption, by our tests."], "structure": {"cell": {"a": 15.103, "b": 3.727, "c": 9.204, "beta": 98.97}, "sites": [["Na", "4i", 0.4618, 0, 0.2667], ["Ti", "4i", 0.1148, 0, 0.0956], ["Ti", "4i", 0.1655, 0, 0.4356], ["Ti", "4i", 0.227, 0, 0.7696], ["O", "2a", 0, 0, 0], ["O", "4i", 0.0699, 0, 0.2917], ["O", "4i", 0.1262, 0, 0.6141], ["O", "4i", 0.1625, 0, 0.9127], ["O", "4i", 0.2407, 0, 0.2464], ["O", "4i", 0.2974, 0, 0.571], ["O", "4i", 0.3557, 0, 0.8819]], "relaxed_in": "r²SCAN", "starting_structure": "a measured one from the Crystallography Open Database"}, "values": {"has_imaginary_modes": false, "highest_frequency_cm-1": 1003, "optical_frequencies_at_gamma_cm-1": [58, 84, 85, 90, 108, 117, 119, 126, 138, 143, 164, 178, 179, 191, 195, 211, 218, 225, 225, 230, 245, 263, 270, 270, 271, 272, 282, 282, 289, 295, 311, 330, 331, 349, 364, 379, 390, 405, 416, 454, 456, 457, 472, 489, 492, 503, 504, 523, 558, 593, 620, 647, 657, 659, 667, 699, 745, 749, 863, 957], "highest_longitudinal_frequency_at_gamma_cm-1": 1002, "frequencies_at_zone_boundary_cm-1": {"q = (1, 0, 0)": [26, 53, 59, 86, 87, 90, 97, 107, 116, 120, 128, 139, 155, 165, 176, 188, 191, 193, 193, 225, 228, 229, 230, 248, 252, 268, 272, 273, 275, 282, 282, 283, 302, 309, 330, 346, 355, 365, 380, 395, 397, 432, 438, 453, 473, 476, 477, 497, 503, 503, 571, 572, 593, 625, 647, 652, 667, 696, 741, 744, 844, 926, 928], "q = (1/2, 1/2, 1/2)": [29, 76, 104, 117, 122, 126, 126, 147, 154, 162, 164, 168, 173, 175, 181, 181, 201, 204, 225, 235, 246, 253, 258, 261, 289, 320, 330, 335, 336, 339, 352, 362, 369, 370, 376, 385, 402, 402, 407, 415, 423, 431, 454, 459, 469, 470, 485, 503, 511, 519, 609, 621, 621, 635, 637, 667, 672, 773, 774, 799, 814, 871, 906], "q = (0, 0, 1/2)": [45, 59, 61, 74, 88, 90, 92, 108, 119, 133, 143, 155, 156, 165, 170, 177, 186, 193, 201, 210, 213, 229, 239, 247, 255, 260, 262, 273, 283, 287, 288, 294, 314, 324, 331, 353, 359, 363, 390, 400, 424, 445, 447, 452, 475, 494, 504, 504, 516, 516, 565, 575, 591, 608, 627, 649, 666, 694, 721, 792, 815, 866, 1003], "q = (1/2, 1/2, 0)": [53, 58, 113, 117, 118, 122, 124, 127, 133, 153, 156, 165, 167, 170, 188, 188, 218, 229, 234, 239, 250, 250, 258, 260, 279, 312, 320, 326, 333, 354, 358, 359, 365, 367, 372, 379, 390, 395, 403, 418, 438, 441, 449, 452, 466, 472, 484, 502, 515, 524, 609, 622, 627, 638, 639, 658, 676, 773, 774, 790, 809, 875, 908], "q = (1, 0, 1/2)": [59, 59, 64, 82, 83, 86, 113, 123, 123, 124, 131, 148, 156, 171, 171, 174, 191, 191, 203, 208, 212, 233, 237, 250, 258, 259, 260, 264, 265, 287, 289, 298, 300, 319, 330, 358, 364, 372, 398, 400, 401, 425, 446, 452, 466, 474, 487, 504, 506, 527, 553, 577, 591, 608, 632, 649, 666, 708, 708, 790, 815, 924, 946]}, "dispersion_cm-1": {"(ζ, 0, 0)": {"ζ = 0": [0, 0, 0, 58, 84, 85, 90, 109, 119, 122, 126, 138, 164, 168, 178, 179, 191, 199, 211, 218, 225, 230, 239, 245, 268, 270, 270, 271, 278, 282, 283, 289, 299, 317, 330, 334, 349, 364, 380, 390, 405, 427, 454, 456, 458, 472, 491, 492, 503, 523, 536, 593, 597, 620, 647, 657, 667, 694, 730, 745, 863, 889, 959], "ζ = 1/2*": [23, 36, 57, 71, 84, 88, 89, 108, 108, 124, 133, 142, 148, 168, 177, 182, 192, 203, 213, 217, 222, 230, 231, 245, 264, 269, 270, 271, 277, 282, 283, 285, 301, 310, 332, 342, 351, 364, 381, 393, 400, 428, 448, 454, 469, 473, 482, 492, 503, 510, 557, 586, 593, 623, 647, 655, 667, 695, 735, 745, 851, 904, 949], "ζ = 1": [26, 53, 59, 86, 87, 90, 97, 107, 116, 120, 128, 139, 155, 165, 176, 188, 191, 193, 193, 225, 228, 229, 230, 248, 252, 268, 272, 273, 275, 282, 282, 283, 302, 309, 330, 346, 355, 365, 380, 395, 397, 432, 438, 453, 473, 476, 477, 497, 503, 503, 571, 572, 593, 625, 647, 652, 667, 696, 741, 744, 844, 926, 928]}, "(0, ζ, 0)": {"ζ = 0": [0, 0, 0, 58, 84, 85, 92, 109, 117, 126, 131, 138, 143, 164, 179, 180, 191, 195, 213, 218, 225, 225, 234, 245, 263, 270, 270, 272, 281, 283, 289, 295, 311, 318, 330, 331, 349, 364, 379, 390, 405, 416, 456, 457, 472, 489, 492, 502, 504, 523, 558, 593, 620, 647, 657, 659, 667, 699, 745, 749, 837, 863, 957], "ζ = 1/2*": [53, 58, 111, 119, 122, 124, 124, 128, 133, 141, 157, 162, 169, 172, 189, 196, 216, 228, 233, 240, 249, 250, 253, 263, 280, 312, 320, 327, 333, 352, 358, 362, 364, 368, 370, 375, 391, 400, 400, 418, 438, 440, 448, 454, 464, 473, 484, 502, 513, 525, 609, 622, 627, 638, 640, 658, 677, 773, 773, 789, 809, 875, 908], "ζ = 1": [26, 53, 59, 86, 87, 90, 97, 107, 116, 120, 128, 139, 155, 165, 176, 188, 191, 193, 193, 225, 228, 229, 230, 248, 252, 268, 272, 273, 275, 282, 282, 283, 302, 309, 330, 346, 355, 365, 380, 395, 397, 432, 438, 453, 473, 476, 477, 497, 503, 503, 571, 572, 593, 625, 647, 652, 667, 696, 741, 744, 844, 926, 928]}, "(0, 0, ζ)": {"ζ = 0": [0, 0, 0, 68, 84, 85, 90, 109, 118, 119, 126, 138, 143, 164, 178, 179, 191, 196, 211, 218, 225, 230, 245, 262, 268, 270, 270, 271, 282, 283, 289, 290, 310, 329, 330, 349, 358, 364, 390, 405, 405, 454, 455, 456, 472, 485, 492, 501, 503, 523, 546, 581, 593, 620, 647, 657, 667, 670, 745, 748, 840, 863, 1002], "ζ = 1/4*": [27, 37, 61, 81, 84, 89, 90, 103, 114, 123, 131, 139, 141, 164, 185, 185, 192, 193, 211, 213, 224, 229, 233, 253, 263, 266, 266, 270, 284, 285, 286, 293, 312, 322, 340, 346, 359, 363, 389, 400, 417, 447, 453, 454, 474, 486, 499, 504, 514, 519, 549, 578, 592, 620, 636, 648, 667, 685, 728, 772, 830, 865, 1002], "ζ = 1/2": [45, 59, 61, 74, 88, 90, 92, 108, 119, 133, 143, 155, 156, 165, 170, 177, 186, 193, 201, 210, 213, 229, 239, 247, 255, 260, 262, 273, 283, 287, 288, 294, 314, 324, 331, 353, 359, 363, 390, 400, 424, 445, 447, 452, 475, 494, 504, 504, 516, 516, 565, 575, 591, 608, 627, 649, 666, 694, 721, 792, 815, 866, 1003]}}, "density_of_states": {"bin_width_cm-1": 100, "percent_of_modes": [6, 20, 18, 18, 13, 6, 9, 4, 3, 2, 0]}, "mean_frequency_cm-1": 370, "mean_frequency_by_element_cm-1": {"Na": 109, "Ti": 326, "O": 430}, "debye_temperature_of_the_mean_frequency_K": 709, "widest_gap_cm-1": 0, "zero_point_energy_meV_per_atom": 68.7, "vibrational_free_energy_meV_per_atom": {"50 K": 69, "100 K": 67, "200 K": 58, "298 K": 42, "600 K": -43, "1000 K": -211}, "vibrational_entropy_J_per_K_mol_atoms": {"50 K": 1.3, "100 K": 4.7, "200 K": 12.4, "298 K": 19.2, "600 K": 34.0, "1000 K": 46.1}, "isochoric_heat_capacity_J_per_K_mol_atoms": {"50 K": 2.7, "100 K": 7.6, "200 K": 14.9, "298 K": 18.8, "600 K": 23.0, "1000 K": 24.2}, "isochoric_specific_heat_at_298_K_J_per_g_K": 0.73, "mean_on_site_force_constant_N_per_m": {"Na": 21, "Ti": 390, "O": 218}, "rms_displacement_along_one_axis_at_298_K_Å": {"Na": 0.213, "Ti": 0.068, "O": 0.09}, "rms_displacement_along_one_axis_at_0_K_Å": {"Na": 0.09, "Ti": 0.039, "O": 0.058}, "rms_displacement_by_axis_at_298_K_Å": {"Na": {"a": 0.143, "b": 0.169, "c": 0.294}, "Ti": {"a": 0.071, "b": 0.064, "c": 0.069}, "O": {"a": 0.088, "b": 0.098, "c": 0.083}}}, "measured": ["The measured heat capacity is 18.92 J/(K·mol of atoms), at 298 K, by calorimetry (assessed by Ferrante, Bureau of Mines Report of Investigations 9018, 1986).", "The measured standard entropy is 18.98 J/(K·mol of atoms), at 298 K, from low-temperature heat capacities (quoted by Ferrante, Bureau of Mines Report of Investigations 9018, 1986).", "A measured heat capacity is at constant pressure, and so tends to lie above one at constant volume. It also includes any share of the spins and of the conduction electrons.", "A measured entropy includes any share of the spins and of the conduction electrons, and what expansion adds, which a value at a fixed volume leaves out.", "Measured: heat capacity 397.3 J/(mol K) (powder, 298.15 K, Stuve's low-temperature calorimetry merged with drop calorimetry).", "Measured: heat capacity 397.3 J/(mol K), or 18.92 J/(K·mol of atoms) (powder, 298.15 K, Stuve's low-temperature calorimetry merged with drop calorimetry).", "Measured: standard entropy 398.6 J/(mol K) (powder, 298.15 K, low-temperature calorimetry by Stuve)."], "ground_state": {"method": "r²SCAN", "program": "dft", "energy_above_hull_meV_per_atom": 0, "magnetic_order": "none"}, "notes_on_the_results": {"notes": ["For the interpolation, each force constant, apart from the dipoles' part, which is summed by Ewald's method, is shared among its pair's periodic images, with weights that fall as the seventh power of their distance, and the shares are then adjusted to meet Born and Huang's conditions of rotational invariance and zero stress. That leaves the modes at the superlattice's own wavevectors as they were calculated.", "Calculated apart, the lowest mode is 34 cm⁻¹ at q = (1/8, 1/8, −1/8), where the interpolation gives 41.", "The zone's boundary is listed only where a wave doubles the cell. The softest mode there has 47% of its kinetic energy on Ti, 42% on O and 11% on Na, and moves the atoms mostly along b.", "The spectrum has no gap wider than 6 cm⁻¹.", "The dispersion's lines are in the reciprocal axes of the conventional cell, and run from Γ up to the wave that doubles the primitive cell. A point with * is interpolated, which is least sure for the lowest branches, and can make a real mode imaginary, or an imaginary one real. At ζ = 0 the longitudinal modes have their shift for that direction. On a superlattice under 10 Å across, a low mode with * can be off by half or more, as one was in our test of HfVGe."]}, "run_times": {"this_property": ["r²SCAN single point (21 atoms, 80 k-points): 25 s on 4 vCPUs (AMD EPYC).", "r²SCAN single point, 209 runs: from 10 s (21 atoms, 80 k-points) to 5.8 min (168 atoms, 12 k-points) on 16 vCPUs, summing to 2.5 h.", "r²SCAN DFPT permittivity and Born charges with their ground state (21 atoms, 48 k-points, further k-points of its own for the field's response): 21 s on 16 vCPUs (AMD EPYC).", "phonopy, phonon spectrum and thermal properties from given force constants (21 atoms): 10 s on 4 vCPUs (AMD EPYC).", "phonopy, phonon spectrum and thermal properties from given force constants (21 atoms): 67 s on 1 vCPU (Intel Xeon).", "phonopy, phonon density of states from given force constants (21 atoms): 26 s on 1 vCPU (Intel Xeon).", "phonopy, phonon dispersion from given force constants (21 atoms): 1 s on 1 vCPU (Intel Xeon).", "Together these used 41 vCPU-hours."]}}